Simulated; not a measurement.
{"formula": "K2Zn(CN)4", "space_group": "Fd-3m", "property": "the elastic constants, and the bulk, shear and Young's moduli", "method": {"name": "small strains, starting from the crystal as relaxed in r²SCAN", "program": "VASP 6.6.1", "run_in": "r²SCAN", "as_run": ["VASP strained the relaxed crystal, in r²SCAN."], "in_general": "The cell is strained slightly along each independent direction, its atoms are relaxed, and the elastic constants are read from the stresses, in the ground state's own method and magnetic order. The moduli are Hill's means for a dense polycrystal at 0 K. They say how a perfect crystal gives at first, and nothing of when it yields or breaks. Our DFT code, VASP or ABINIT gives the forces and stresses, and our own scripts fit the constants to them. Outside our DFT code they also relax the atoms, and they correct VASP's stress for its cutoff."}, "notes": ["VASP strained the relaxed crystal, in r²SCAN."], "values": {"bulk_modulus_in_GPa": 18, "shear_modulus_in_GPa": 4, "Young's_modulus_in_GPa": 12}, "structure": {"origin_choice": 2, "cell": {"a": 12.508}, "sites": [["K", "16c", 0, 0, 0], ["Zn", "8b", 0.375, 0.375, 0.375], ["C", "32e", 0.2828, 0.2828, 0.2828], ["N", "32e", 0.2292, 0.2292, 0.2292]], "relaxed_in": "r²SCAN", "starting_structure": "a calculated one from the Materials Project"}, "notes_on_the_results": {"notes": ["Elastic constants in GPa (atoms relaxed under strains of about 1%): C₁₁ = 26.1, C₁₂ = 14.5, C₄₄ = 3.5.", "A polycrystal, by Hill's mean: bulk modulus 18.3 GPa, shear modulus 4.3 GPa, Young's modulus 11.9 GPa, Poisson's ratio 0.39."]}, "run_times": {"this_calculation": ["The learned potential PET-OMat, finite-difference Hessian to precondition DFT's relaxation, 3 runs (22 atoms): 7 to 13 s each on 4 vCPUs (AMD EPYC), summing to 33 s.", "VASP, r²SCAN relaxation in a fixed cell for the elastic constants, 3 runs (22 atoms, 4×4×4 k-mesh): from 5.1 min (2 steps) to 53 min (7 steps) on 16 vCPUs (Intel Xeon), summing to 1.8 h.", "Together these used 29 vCPU-hours."]}}